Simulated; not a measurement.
{"formula": "ThCoBi", "space_group": "F-43m", "property": "relaxed structure and formation energy", "method": {"name": "r²SCAN", "program": "our DFT code", "known_error": "On compounds other than oxides and halides in our tests, it missed measured formation enthalpies by 0.06 eV per atom and volumes by 1.6% on average. Its competing phases and elements may have used any of our builds. Put on one zero, their energies agreed within 0.13 meV per atom in nine of ten, but about one magnetic run in fifty ended in another state."}, "notes": ["A learned potential took the relaxation's first steps, and DFT finished it. No distortion of lower symmetry was looked for, except any that an order of spins or orbitals brings, so the crystal may be unstable against one.", "The values with spin–orbit coupling rest on a further run, with no atom moved. All the others leave it out. In our tests on ThN and ThTe, the coupling raised the formation energy by 0.01 eV per atom in our DFT code, but by 0.06 and 0.03 in VASP.", "The hull is built from a list of measured and predicted phases of these elements, in the same method. Most of those were relaxed by a learned potential and then loosely by DFT, which in a few left the potential's cell as it was.", "In our tests the cohesive energies of 22 transition metals missed by 0.4 eV per atom on average, and a compound carries its elements' errors in proportion.", "In our tests the cohesive energies of Th to Cm missed by up to 1 eV per atom.", "Without spin–orbit coupling, which lowers free atoms of Tl, Pb, Bi and Po, the cohesive energy is too high.", "Our list of phases has no other structure of this formula, so none was compared.", "r²SCAN puts the magnetic metals Cr, Fe and Co too low in energy beside many of their compounds, so one that has been made can seem unstable, most of all where that element is among its competing phases. In our tests, the formation energies of CoSb, Co₂P, Zr₂Co, HfCo₂, FeGe, FeSi and Cr₃Si lay about 0.1 to 0.2 eV per atom above measured ones, but those of Pt's alloys with Cr or Fe (CrPt₃, FePt, FePt₃ and Fe₃Pt) lay about as far below.", "Thorium has no stable isotope, so this crystal is radioactive."], "caution": "Some of these results are doubtful; see the notes after them.", "structure": {"cell": {"a": 6.599}, "sites": [["Th", "4a", 0, 0, 0], ["Co", "4c", 0.25, 0.25, 0.25], ["Bi", "4b", 0.5, 0.5, 0.5]], "relaxed_in": "r²SCAN", "before_relaxation": {"source": "a calculated one from the Alexandria database", "space_group": "F-43m", "cell": {"a": 6.631}, "sites": [["Th", "4a", 0, 0, 0], ["Co", "4c", 0.25, 0.25, 0.25], ["Bi", "4b", 0.5, 0.5, 0.5]]}}, "values": {"formation_energy_eV_per_atom": -0.443, "energy_above_hull_meV_per_atom": 61, "cohesive_energy_eV_per_atom": 4.76, "band_gap_eV": 0.74, "gap_is_direct": false, "least_direct_gap_eV": 1.08, "density_g_per_cm3": 11.56, "volume_Å3_per_atom": 23.94, "magnetic_order": "none", "formation_energy_with_spin_orbit_eV_per_atom": -0.413, "band_gap_with_spin_orbit_eV": 0.65, "least_direct_gap_with_spin_orbit_eV": 0.82, "dimensions_of_bonding": 3, "is_polar": false, "nearest_neighbours_Å": {"Co–Bi": 2.86, "Th–Co": 2.86}, "neighbours": {"Th": "4 Co at 2.86 Å and 6 Bi at 3.30 Å", "Co": "4 Th at 2.86 Å and 4 Bi at 2.86 Å", "Bi": "4 Co at 2.86 Å and 6 Th at 3.30 Å"}, "lowest_mixture_of_other_formulas": [{"formula": "Th2Co17", "space_group": "R-3m", "share_of_atoms": 0.372, "formation_energy_eV_per_atom": -0.056, "structure_is_from": "the Materials Project"}, {"formula": "ThBi", "space_group": "Fm-3m", "share_of_atoms": 0.353, "formation_energy_eV_per_atom": -0.743, "structure_is_by_analogy": true}, {"formula": "Th3Bi4", "space_group": "I-43d", "share_of_atoms": 0.275, "formation_energy_eV_per_atom": -0.804, "structure_is_from": "the Materials Project"}], "energy_above_that_mixture_meV_per_atom": 61}, "notes_on_the_results": {"notes": ["The formation energy is relative to fcc Th, ferromagnetic fcc Co (lower in r²SCAN than its usual form) and rhombohedral Bi.", "The relaxed crystal is itself among the listed phases, one from Alexandria.", "No moments survive from a start with parallel spins.", "The band gap is indirect, from L to a point near k = (0.5, 0, 0). The least direct gap lies at Γ. Here k is in the reciprocal axes of the conventional cell.", "Spin–orbit coupling changes the gap by at most a third, and on average narrows the direct gaps by under a third of the least one, so the bands are taken not to be inverted by it.", "Spin–orbit coupling narrows the gap in r²SCAN little, if at all. In our tests on such compounds of Pb, Bi or Po, that gap was typically 20 to 30% narrower than HSE06's, which may itself be too wide."]}, "run_times": {"relaxation_and_ground_state": ["The learned potential PET-OMat, first guess at the structure, which DFT may not use (3 atoms): 8 s on 4 vCPUs (Intel Xeon).", "Our DFT code, r²SCAN single point, 3 runs (3 atoms): from 5 s (8×8×8 k-mesh) to 6 s (5×5×5 k-mesh, spin-polarised) on 4 vCPUs (Intel Xeon), summing to 16 s.", "Our DFT code, r²SCAN relaxation (3 atoms, 6×6×6 k-mesh, 4 steps): 5 s on 4 vCPUs (Intel Xeon).", "Our DFT code, r²SCAN single point with band energies, 2 runs (3 atoms, 7×7×7 k-mesh): 5 s (bands at 11 k-points) and 9 s (bands at 72 k-points) on 4 vCPUs (Intel Xeon).", "Our DFT code, r²SCAN+SOC single point with band energies, 2 runs (3 atoms, 6×6×6 k-mesh): 9 s (bands at 9 k-points) and 10 s (with a search for the band edges over many further k-points) on 4 vCPUs (Intel Xeon).", "Together these used 4.1 vCPU-minutes."]}}